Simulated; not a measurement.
{"formula": "CuSbAsTe", "space_group": "R-3m", "property": "optical response and colour of a metal", "method": {"name": "r²SCAN+rVV10", "program": "dft", "known_error": "In our tests on 21 metals, its reflectance near 633 nm missed the measured one by 4 percentage points in the median, but by 19 to 28 in copper, TiN and AuAl₂, and in an earlier test by 38 in VN."}, "notes": ["The spectrum is that of independent particles, without local fields or spin–orbit coupling. The free electrons' damping isn't calculated, but taken as 0.1 eV. The transitions between bands are smeared by 0.1 eV, and their lifetimes, which would smooth peaks and dips, are left out.", "A reflectance is a flat surface's at normal incidence, and the colour is that of its mirror reflection in daylight. They and ε are means over polarisations. The film is free-standing and has that mean ε, and the sunlight is AM1.5G. The sphere is far smaller than the wavelength, and a value for a range is a mean over photon energy. The dip is the lowest clear local minimum from 390 to 750 nm, and its place is only rough.", "r²SCAN+rVV10 puts the filled d bands of Cu too high, so any transitions from them begin too low, in a true metal by some tenths of an eV. Local fields would change ε most for light polarised perpendicular to its layers.", "The lowest plasmon is taken as the first energy at which ε₁ rises through zero with an ε₂ under 2, or under 5 if that zero is sharp. The strongest peak of energy loss can lie far higher. Over 8 eV ε₁ often grazes zero, so the plasmon can be many eV wide, and another zero could have counted. Its energy hasn't been tested against measurement."], "values": {"unscreened_plasma_energy_of_free_electrons_eV": 2.98, "least_unscreened_plasma_energy_over_polarisations_eV": 1.63, "polarisation_of_plasmon_and_onset": "across c", "lowest_plasmon_eV": 16.61, "interband_onset_eV": null, "reflectance_percent": {"450 nm": 36, "550 nm": 29, "633 nm": 37, "650 nm": 37}, "permittivity_at_633_nm": {"ε1": 4.7, "ε2": 10}, "dip_in_reflectance": {"wavelength_nm": 550, "reflectance_percent": 29}, "interband_ε2": {"0.5 eV": 30, "0.75 eV": 25, "1 eV": 18, "1.25 eV": 8.4, "1.5 eV": 9.2, "2 eV": 9.5, "3 eV": 10, "5 eV": 9.4}, "colour_CIELAB": {"L*": 63, "a*": 8, "b*": -6, "C*": 10}, "sunlight_absorbed_by_an_opaque_piece_percent": 59, "daylight_through_a_10_nm_film_percent": 48, "width_of_hyperbolic_range_eV": 0.0, "absorption_of_a_small_sphere_in_water_um2_per_um3": {"400 to 700 nm": 11, "700 to 1350 nm": 9.6}, "mean_interband_ε2_from_800_to_2500_nm": 17}, "structure": {"cell": {"a": 3.923, "c": 46.64}, "sites": [["Cu", "6c", 0, 0, 0.1815], ["Sb", "6c", 0, 0, 0.3959], ["As", "6c", 0, 0, 0.3019], ["Te", "6c", 0, 0, 0.1262]], "relaxed_in": "r²SCAN+rVV10", "starting_structure": "a calculated one from the Alexandria database"}, "ground_state": {"method": "r²SCAN+rVV10", "program": "dft", "energy_above_hull_meV_per_atom": 29, "magnetic_order": "none"}, "notes_on_the_results": {"notes": ["The free electrons' plasma energy is 2.98 eV (3.5 across c and 1.6 along c). The plasmon is given for light polarised across c, where the crystal conducts best. That polarisation's ε₁ first rises through zero at 1.24 eV, but with an ε₂ of 7.2 that is too damped to count as a plasmon. The lowest zero that is sharp, or has little loss, is the plasmon at 16.61 eV.", "Up to 8 eV, the mean ε₂ of the transitions between bands has local peaks of 18 at 3.7 eV and 11 at 5.3 eV. For light polarised across c, the ε₂ of the transitions between bands is already over 1 at 0.3 eV, the lowest energy that is looked at, so no onset is given. A clear window, in which it stays under 1 just above the plasmon, is looked for only where the plasmon lies under 5 eV.", "At 633 nm, depending on the polarisation, it reflects 39% across c and 34% along c, a contrast of 4 points by the unrounded values.", "Between 0.5 and 5 eV, a small sphere of it in water absorbs with its most prominent peak at 2.08 eV, where its cross-section for each volume is 15 μm² per μm³ and ε is 3.1 + 7.6i for the polarisation that absorbs most. By 5 eV that cross-section has risen further, to 53. The sphere's plasmon needs ε₁ near −3.5 and a small ε₂.", "From 4.01 eV to 5.18 eV, ε₁ is negative for one polarisation and positive for another, and that is the widest of several such stretches. But to count as hyperbolic it has to be larger in size than ε₂ in both, and no such range is 0.05 eV wide. Within that stretch it comes nearest at 4.77 eV, where ε is −3.4 + 8.7i across c and 3.6 + 9.3i along c."]}, "run_times": {"this_property": ["r²SCAN+rVV10 single point with independent-particle optics (8 atoms, 361 k-points, 124 bands, k·p interpolation between the k-points): 73 s on 4 vCPUs (AMD EPYC)."]}}